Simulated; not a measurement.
{"formula": "Ga2SiSe", "space_group": "I-42d", "property": "large polarons", "method": {"name": "r²SCAN, by Fröhlich's model and Feynman's solution of it, from the band masses, the Born charges and the vibrations at Γ", "program": "dft", "known_error": "In our tests on six simple semiconductors and halides, the electrons' coupling lay within 20% of the value that follows from measurements in five (listed by Devreese, arXiv:cond-mat/0004497) and was half of it in CuCl (whose measured phonon we took from memory), and holes, edges of d or f bands and compounds of Pb, Bi or Po weren't tested."}, "notes": ["Spin–orbit coupling is left out. Where an edge is made of the levels of Se, other than s levels, it can change that carrier's mass severalfold, and the other values change with the mass.", "Masses are in electron masses, at the polar phonons' energy from each band edge, and α is the Fröhlich coupling. The model leaves out short-range forces, which can trap a carrier whatever its α.", "Here k is in the reciprocal vectors of the cell that is given.", "The remaining notes are on the crystal's structure and ground state.", "The gap in r²SCAN is typically 20 to 30% too narrow, by our tests."], "caution": "Some of these results are doubtful; see the notes after them.", "values": {"electron_frohlich_coupling": 0.228, "electron_polaron_binding_meV": 6.2, "electron_polaron_mass_m_e": 0.26, "hole_frohlich_coupling": 0.331, "hole_polaron_binding_meV": 9.0, "hole_polaron_mass_m_e": 0.45, "mean_longitudinal_polar_phonon_meV": 27}, "structure": {"cell": {"a": 5.679, "c": 11.481}, "sites": [["Ga", "8d", 0.2233, 0.25, 0.125], ["Si", "4a", 0, 0, 0], ["Se", "4b", 0, 0, 0.5]], "relaxed_in": "r²SCAN", "starting_structure": "a calculated one from the Alexandria database"}, "ground_state": {"method": "r²SCAN", "program": "dft", "energy_above_hull_meV_per_atom": 37, "magnetic_order": "none"}, "notes_on_the_results": {"notes": ["ε∞ is 11.05 and ε₀ is 14.3, and 1/ε∞ − 1/ε₀, as a mean over directions, is 0.0203. The longitudinal polar modes that screen most lie between 23 and 44 meV.", "Electrons, at the zone-boundary point k = (0.5, 0.5, 0): the conductivity mass is 0.25, and α uses ⟨√m⟩² = 0.25, over 2 bands. Summed over the polar modes, α is 0.23, and with a mean phonon of 27 meV the length √(ħ/2mω) is 23.8 Å. The polaron is bound by 6.2 meV, and its mass is 0.26. By direction and band, the masses run from about 0.050 to 0.83 or more, so one mass stands for them only roughly. Another valley at Γ, 0.11 eV further from the gap, is left out.", "Holes, at Γ: the conductivity mass is 0.42, and α uses ⟨√m⟩² = 0.52, over 3 bands. Summed over the polar modes, α is 0.33, and with a mean phonon of 27 meV the length √(ħ/2mω) is 16.5 Å. The polaron is bound by 9.0 meV, and its mass is 0.45. With the band's anisotropy, the coupling adds to the polaron's mass, to first order, as α = 0.47 would in a round band. By direction and band, the masses run from about 0.084 to 12 or more, so one mass stands for them only roughly.", "Each band within 0.12 eV of an edge is calculated out to 0.4 Å⁻¹ from it, and interpolated smoothly between the calculated directions. The conductivity mass is from the carriers' mean squared speed in those bands, by Boltzmann's weights. Their kT is set to two fifths of the phonons' energy, so that a parabolic band's current would be carried at that energy.", "For the coupling and the range of masses, a band is taken as a parabola in each direction, which understates α and the polaron's mass where it flattens further out. Where it doesn't reach the phonons' energy, the parabola is fitted where it comes nearest to that, and is rough. In the coupling, a split-off band counts by its Boltzmann factor at 300 K, or is left out if it's over 0.04 eV away and flat in some direction. A polaron's mass is the conductivity mass times the factor that Feynman's whole solution gives for the ellipsoid that best fits its band.", "With so narrow a calculated gap, ε∞ and a light band's mass can be far off, and the polarons' values with them."]}, "run_times": {"this_property": ["r²SCAN DFPT Γ-point phonons, permittivity and Born charges with their ground state (8 atoms, 147 k-points, further k-points of its own for the field's response): 42 s on 16 vCPUs (AMD EPYC).", "r²SCAN single point with band energies, 4 runs (8 atoms, 75 k-points): from 7 s (bands at 3 k-points) to 16 s (bands at 49 k-points) on 4 vCPUs (AMD EPYC), summing to 42 s.", "Together these used 14 vCPU-minutes."]}}